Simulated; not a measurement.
{"formula": "C8H8Cl2CoN4", "space_group": "I4_122", "property": "piezoelectric response", "method": {"name": "r²SCAN+rVV10, from the Berry phases and stresses of strained cells, the Born charges and the vibrations at Γ, at 0 K, with those charges from Berry phases, and with the electronic permittivity in HSE06, in its magnetic order", "program": "dft", "known_error": "In our tests of r²SCAN on three crystals like wurtzite, d₃₃ was 2 to 20% from the measured one, and a soft crystal's coefficients, or those whose electrons' and atoms' parts largely cancel, can be much further off; none of those tests was on a magnet."}, "notes": ["Perturbation theory here doesn't take r²SCAN with spin, so the electronic permittivity, on which k² and g rest in part, is HSE06's. In our tests HSE06's electronic permittivity was 5% below the measured one in MnO, and 7 to 25% below PBEsol+U's in four oxides. The H nuclei's zero-point motion is left out, and can change the response greatly where a hydrogen bond is short or a group of atoms turns easily.", "The coefficients are the independent ones of one domain, in Voigt's notation, with x along a and y in the plane of a and b. e is for a held strain, and d for a free crystal. Both change sign in the inverted crystal.", "The remaining notes are on the crystal's structure and ground state.", "Without a U, the gap in r²SCAN+rVV10 of a compound with moments on an open d shell can be several times too narrow.", "r²SCAN+rVV10 can choose the wrong magnetic order, or give one to a crystal that really has none."], "caution": "Some of these results are doubtful; see the notes after them.", "values": {"largest_longitudinal_e_C_per_m2": 0.0, "largest_longitudinal_d_pC_per_N": 0.0, "largest_shear_d_pC_per_N": null, "size_of_hydrostatic_d_pC_per_N": 0.0, "largest_longitudinal_g_mV_m_per_N": 0.0, "largest_thickness_coupling_k2_percent": 0.0, "largest_shear_thickness_coupling_k2_percent": 0.1, "largest_clamped_film_e31f_C_per_m2": 0.04, "largest_harvesting_figure_GPa": 0.04, "e_C_per_m2": {"e14": 0.04}, "d_pC_per_N": null, "elastic_constants_GPa": {"C11": 28.5, "C12": 8.4, "C13": 21.9, "C33": 61.2, "C44": 14.8, "C66": 10.2}}, "structure": {"cell": {"a": 7.295, "c": 19.669}, "sites": [["Co", "4a", 0, 0, 0], ["C", "8f", 0.0616, 0.25, 0.125], ["C", "8f", 0.4284, 0.25, 0.125], ["C", "16g", 0.1646, 0.1704, 0.3242], ["N", "16g", 0.146, 0.1598, 0.075], ["H", "8f", 0.5764, 0.25, 0.125], ["H", "8f", 0.9134, 0.25, 0.125], ["H", "16g", 0.0971, 0.1044, 0.2818], ["Cl", "8e", 0.233, 0.767, 0]], "relaxed_in": "r²SCAN+rVV10", "starting_structure": "a measured one from the Crystallography Open Database"}, "ground_state": {"method": "r²SCAN+rVV10", "program": "dft", "energy_above_hull_meV_per_atom": 223, "magnetic_order": "antiferromagnetic"}, "notes_on_the_results": {"notes": ["Strain coefficient, for a free crystal, as calculated but too unsure to count: d₁₄ = 2.4 pC/N.", "Its symmetry allows a shear response alone, and no longitudinal one. Of e₁₄, +0.01 comes from the electrons with the atoms held, and +0.03 from the atoms' shifts.", "A plate's most nearly longitudinal thickness vibration has a coupling k² of under 0.1%, however the plate is cut. A shear thickness vibration's k² is up to 0.1%, with the normal along (x, y, z) = (0.53, 0.53, 0.67). Its motion is along (x, y, z) = (0.71, −0.71, 0.00), with an e of 0.02 C/m² in size and a stiffness at zero field of 12.2 GPa. The static permittivity along that normal is 3.8.", "In a film that its substrate holds in the plane, the transverse coefficient e₃₁,f, which is the charge on its faces for a stretch in the plane, is up to 0.04 C/m² in size, with the film's normal along any direction normal to c. The harvesting figure e₃₁,f²/ε is under 0.1 GPa.", "The strain coefficients d are too unsure to count one by one, since together they would change by more than a quarter with C₁₁, C₂₂, … C₆₆ each 1 GPa stiffer and the vibrations stiffer by their likely error. Most of that change comes from the vibrations, the lowest of which is at 51 cm⁻¹. So stiffened, the largest shear coefficient would be 1.1 pC/N. The crystal isn't polar, so an equal pressure on all sides gives no polarisation.", "No total e here reaches 0.1 C/m², and two programs' values can differ by 0.02 C/m², so e and the figures that follow from it are rough.", "Those oversensitive figures came out as follows: the largest shear coefficient 2.4 pC/N.", "The lowest vibration at Γ, at 51 cm⁻¹, is too near zero to tell whether the crystal would distort.", "For comparison, the crystal was relaxed again and calculated wholly in PBEsol, with a U of 3.32 eV on Co, without dispersion forces. Its volume there is 6.3% larger. Its gap on the k-mesh is then 2.30 eV. That gives a largest longitudinal e of 0.00 C/m² and d of 0.0 pC/N. That relaxation, and any run in PBEsol with phonons or Berry phases, count in this record's times, but not in its values."]}, "run_times": {"this_property": ["r²SCAN+rVV10 finite-difference Γ-point phonons with their ground state (46 atoms, 32 k-points, spin-polarised): 63 min on 16 vCPUs (Intel Xeon).", "r²SCAN+rVV10 single point with Berry-phase polarisation, 42 runs (46 atoms, spin-polarised): from 36 s (4×4×4 k-mesh) to 3.6 min (5×5×5 k-mesh) on 16 vCPUs, summing to 68 min.", "HSE06 single point (46 atoms, 9 k-points, spin-polarised): 83 s on 16 vCPUs (Intel Xeon).", "HSE06 DFPT permittivity and Born charges with their ground state (46 atoms, 9 k-points, further k-points of its own for the field's response, spin-polarised): 11 min on 32 vCPUs (Intel Xeon).", "PBEsol+U single point, 3 runs (46 atoms, spin-polarised): from 10 s (32 k-points) to 31 s (75 k-points) on 16 vCPUs (AMD EPYC), summing to 58 s.", "PBEsol+U search for the lowest filling of the orbitals (46 atoms, 9 k-points, spin-polarised, light settings): 71 s on 4 vCPUs (AMD EPYC).", "PBEsol+U relaxation (46 atoms, 32 k-points, spin-polarised, 10 steps): 50 s on 16 vCPUs (AMD EPYC).", "PBEsol+U single point with band energies, 3 runs (46 atoms, 75 k-points, spin-polarised): from 27 s (bands at 25 k-points) to 62 s (bands at 58 k-points) on 16 vCPUs (AMD EPYC), summing to 2.4 min.", "PBEsol+U DFPT Γ-point phonons, permittivity and Born charges with their ground state (46 atoms, 32 k-points, 32-point k-mesh for the field's response in a reduced basis, spin-polarised): 3.4 h on 16 vCPUs (Intel Xeon).", "PBEsol+U single point with Berry-phase polarisation, 5 runs (46 atoms, 4×4×4 k-mesh, spin-polarised): 41 to 72 s each on 16 vCPUs (Intel Xeon), summing to 4.5 min.", "Together these used 97 vCPU-hours."]}}